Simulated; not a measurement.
{"formula": "Li2Mg2IrAuIn2", "space_group": "P-4m2", "property": "plasma frequency and Fermi velocity", "method": {"name": "r²SCAN", "program": "The DFT code and BoltzTraP2 26.3.1", "known_error": "In our tests on 28 metals, its plasma frequencies missed the measured ones by 13% in the median and were mostly too high, most of all in the magnets Fe and FeSn, at 1.7 and 2.6 times the measured."}, "notes": ["BoltzTraP2 interpolated the bands from 356 irreducible k-points. The sums over the Fermi surface are at 300 K, without spin–orbit coupling. The plasma frequency is Drude's, unscreened. All electrons are taken to have one mean free path λ, which isn't calculated. Correlations that make electrons heavier are left out."], "structure": {"cell": {"a": 4.575, "c": 6.55}, "sites": [["Li", "1a", 0, 0, 0], ["Li", "1c", 0.5, 0.5, 0.5], ["Mg", "2g", 0, 0.5, 0.2388], ["Ir", "1b", 0.5, 0.5, 0], ["Au", "1d", 0, 0, 0.5], ["In", "2g", 0, 0.5, 0.7653]], "relaxed_in": "r²SCAN", "starting_structure": "a calculated one from the Open Quantum Materials Database"}, "values": {"plasma_frequency_eV": 6.24, "rms_fermi_velocity_1e5_m_per_s": 8.78, "resistivity_times_mean_free_path_1e-16_ohm_m2": 11.6, "lowest_plasma_frequency_eV": 5.8, "highest_plasma_frequency_eV": 6.44, "resistivity_times_mean_free_path_along_best_axis_1e-16_ohm_m2": 10.8, "resistivity_times_mean_free_path_along_worst_axis_1e-16_ohm_m2": 13.6}, "ground_state": {"method": "r²SCAN", "program": "dft", "energy_above_hull_meV_per_atom": 0, "magnetic_order": "none"}, "notes_on_the_results": {"notes": ["The plasma frequency is 6.44 eV in the ab plane and 5.80 along c, with a root mean square of 6.24. On their own k-mesh, these sums have 0.33 states per eV and atom at the Fermi level.", "The resistivity times λ is 10.8 × 10⁻¹⁶ Ω m² in the ab plane and 13.6 along c, with a harmonic mean of 11.6."]}, "run_times": {"this_property": ["r²SCAN single point with band energies, 2 runs (8 atoms, 360 k-points): 24 s (bands at 60 k-points) and 27 s (bands at 144 k-points) on 4 vCPUs (Intel Xeon).", "r²SCAN single point with band energies, 3 runs (8 atoms, 360 k-points): from 10 s (bands at 356 k-points) to 13 s (bands at 320 k-points) on 16 vCPUs (Intel Xeon), summing to 35 s.", "BoltzTraP2, band interpolation and Boltzmann transport, 3 runs (8 atoms): from 10 s (5 bands, 60 irreducible k-points) to 13 s (6 bands, 356 irreducible k-points) on 4 vCPUs (Intel Xeon), summing to 35 s.", "Together these used 15 vCPU-minutes."]}}